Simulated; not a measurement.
{"formula": "Rb2(H3PO4)(SeO4)", "space_group": "Pc", "property": "elastic stiffness", "method": {"name": "r²SCAN, from the stresses under strains of about 1% with the atoms relaxed, at 0 K", "program": "dft", "known_error": "In our tests of r²SCAN on semiconductors and insulators without moments, the bulk modulus was typically 6% from the measured one (167 crystals), and the shear modulus 4%, mostly too high (57)."}, "notes": ["The constants are the independent ones, in Voigt's notation, with x along a and y in the plane of a and b.", "The first three moduli are a polycrystal's, as Hill's means of Reuss's and Voigt's bounds, and they give the sound speeds and the Debye temperature. The hydrostatic bulk modulus is a single crystal's, in the limit of zero pressure. The minimum conductivity is Cahill's estimate of what vibrations alone would carry in the same solid fully disordered, at high temperature, and isn't the crystal's.", "An elastically stable crystal can still have unstable vibrations.", "The remaining notes are on the crystal's structure and ground state.", "The gap in r²SCAN is typically 20 to 30% too narrow, by our tests."], "caution": "The crystal's structure or ground state is in some doubt; see the notes after the results.", "values": {"bulk_modulus_GPa": 23.2, "shear_modulus_GPa": 9.7, "young_modulus_GPa": 25.6, "poisson_ratio": 0.32, "elastically_stable": true, "elastic_constants_GPa": {"C11": 39.4, "C12": 14.0, "C13": 11.8, "C22": 56.6, "C23": 13.2, "C33": 39.0, "C44": 5.6, "C55": 6.6, "C66": 10.3, "C15": 0.9, "C25": -3.1, "C35": 4.0, "C46": -0.8}, "density_g_per_cm3": 3.12, "hydrostatic_bulk_modulus_GPa": 22.6, "bulk_modulus_bounds_GPa": [22.6, 23.7], "shear_modulus_bounds_GPa": [8.5, 10.9], "universal_anisotropy_index": 1.4, "bulk_over_shear_modulus": 2.38, "young_moduli_along_x_y_z_GPa": [33.9, 46.3, 30.9], "linear_compressibilities_along_x_y_z_per_TPa": [17.0, 8.62, 18.6], "longitudinal_sound_speed_km_per_s": 3.4, "transverse_sound_speed_km_per_s": 1.76, "mean_sound_speed_km_per_s": 1.97, "debye_temperature_K": 240, "minimum_lattice_thermal_conductivity_W_per_m_K": 0.65}, "structure": {"cell": {"a": 7.478, "b": 7.7, "c": 9.683, "beta": 128.17}, "sites": [["Rb", "2a", 0, 0.0689, 0], ["Rb", "2a", 0.2165, 0.4373, 0.436], ["H", "2a", 0.5089, 0.3417, 0.8344], ["H", "2a", 0.6421, 0.2626, 0.2519], ["H", "2a", 0.7306, 0.2267, 0.6061], ["P", "2a", 0.762, 0.4449, 0.4727], ["Se", "2a", 0.469, 0.0626, 0.9695], ["O", "2a", 0.2641, 0.0791, 0.3829], ["O", "2a", 0.4327, 0.2181, 0.0687], ["O", "2a", 0.4662, 0.1527, 0.8125], ["O", "2a", 0.5202, 0.4756, 0.8333], ["O", "2a", 0.7202, 0.0285, 0.6138], ["O", "2a", 0.7846, 0.2935, 0.3761], ["O", "2a", 0.7589, 0.3571, 0.618], ["O", "2a", 0.9509, 0.4282, 0.0537]], "relaxed_in": "r²SCAN", "starting_structure": "a calculated one from the Materials Project"}, "ground_state": {"method": "r²SCAN", "program": "dft", "energy_above_hull_meV_per_atom": 0, "magnetic_order": "none"}, "notes_on_the_results": {"notes": ["The remaining notes are on the crystal's structure and ground state.", "Learned potentials relaxed some other structures of this formula and put them higher, and DFT didn't calculate them, so one may still be lower."]}, "run_times": {"this_property": ["r²SCAN relaxation in a fixed cell for the elastic constants, 9 runs (30 atoms, 40 k-points): from 25 s (2 steps) to 71 s (7 steps) on 16 vCPUs (AMD EPYC), summing to 7.5 min."]}}